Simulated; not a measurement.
{"formula": "Rb2LiYbF6", "space_group": "Fm-3m", "property": "relaxed structure and formation energy", "method": {"name": "r²SCAN", "program": "our DFT code", "known_error": "On oxides and halides in our tests, it missed measured formation enthalpies by 0.07 eV per atom and volumes by 1% on average. Its competing phases and elements may have used any of our builds. Put on one zero, their energies agreed within 0.13 meV per atom in nine of ten, but about one magnetic run in fifty ended in another state."}, "notes": ["A learned potential took the relaxation's first steps, and DFT finished it. No distortion of lower symmetry was looked for, except any that an order of spins or orbitals brings, so the crystal may be unstable against one.", "The values with spin–orbit coupling rest on a further run, with no atom moved and the spins started along c. All the others leave it out. In our tests on six compounds, our DFT code and VASP differed by 0.01 eV per atom on average in the coupling's effect on the formation energy.", "The hull is built from a list of measured and predicted phases of these elements, in the same method. Most of those were relaxed by a learned potential and then loosely by DFT, which in a few left the potential's cell as it was.", "The formation energy is relative to bcc Rb, bcc Li, fcc Yb and F₂ molecules.", "Our list of phases has no other structure of this formula, so none was compared.", "r²SCAN binds trivalent Yb too weakly, by about 0.6 eV for each Yb atom beyond its usual error, and divalent YbCl₂ by 0.4, in our tests against measurement. It also puts Yb's filled 4f levels too high, which narrows the gap of a compound of divalent Yb or closes it.", "Beside the open 4f shell of trivalent Ce, Eu or Yb, the gap in r²SCAN usually opens at the 4f levels, and was 4 to 8 times too narrow in our tests on five oxides.", "With spin–orbit coupling a gap in r²SCAN is usually too narrow, so it needn't be nearer the real one than the gap without.", "r²SCAN can choose the wrong magnetic order, or give one to a crystal that really has none."], "caution": "Some of these results are doubtful; see the notes after them.", "values": {"formation_energy_eV_per_atom": -3.484, "energy_above_hull_meV_per_atom": 2, "cohesive_energy_eV_per_atom": 4.52, "band_gap_eV": 1.18, "gap_is_direct": false, "least_direct_gap_eV": 1.2, "density_g_per_cm3": 5.07, "volume_Å3_per_atom": 15.23, "magnetic_order": "ferromagnetic", "kind_of_order_is_decided_in_this_method": false, "net_moment_μB_per_formula_unit": 1.0, "formation_energy_with_spin_orbit_eV_per_atom": -3.496, "band_gap_with_spin_orbit_eV": 0.88, "dimensions_of_bonding": 3, "is_polar": false, "nearest_neighbours_Å": {"Li–F": 2.1, "Yb–F": 2.14, "Rb–F": 3.0}, "neighbours": {"Rb": "12 F at 3.00 Å [RbF₁₂ cuboctahedron]", "Li": "6 F at 2.10 Å [LiF₆ octahedron]", "Yb": "6 F at 2.14 Å [YbF₆ octahedron]", "F": "1 Li at 2.10 Å, 1 Yb at 2.14 Å and 4 Rb at 3.00 Å"}, "shortest_distances_of_other_pairs_Å": {"Rb–Li": 3.67, "Rb–Yb": 3.67}, "lowest_mixture_of_other_formulas": [{"formula": "Rb3YbF6", "space_group": "P2_1/c", "share_of_atoms": 0.625, "formation_energy_eV_per_atom": -3.44, "structure_is_by_analogy": true}, {"formula": "LiF", "space_group": "Fm-3m", "share_of_atoms": 0.2, "formation_energy_eV_per_atom": -3.171, "structure_is_from": "the Materials Project"}, {"formula": "RbYb3F10", "space_group": "Fm-3m", "share_of_atoms": 0.175, "formation_energy_eV_per_atom": -4.009, "structure_is_by_analogy": true}], "energy_above_that_mixture_meV_per_atom": 2}, "structure": {"cell": {"a": 8.477}, "sites": [["Rb", "8c", 0.25, 0.25, 0.25], ["Li", "4a", 0, 0, 0], ["Yb", "4b", 0.5, 0.5, 0.5], ["F", "24e", 0.2479, 0, 0]], "relaxed_in": "r²SCAN", "before_relaxation": {"source": "a guess, made by putting other elements into another crystal's structure, and relaxing or resizing it with learned potentials", "space_group": "Fm-3m", "cell": {"a": 8.43}, "sites": [["Rb", "8c", 0.25, 0.25, 0.25], ["Li", "4a", 0, 0, 0], ["Yb", "4b", 0.5, 0.5, 0.5], ["F", "24e", 0.2466, 0, 0]]}}, "notes_on_the_results": {"notes": ["The lowest orders that were compared lie within 1 meV per magnetic atom of each other, so in this method the crystal would order only below about 10 K, if at all, unless other pairs of spins couple more strongly.", "Through its 6 F, Li shares corners with 6 Yb. Through its 6 F, Yb shares corners with 6 Li. That count leaves out Rb.", "The relaxed crystal is itself among the listed phases, one built by analogy with a form of Rb₂LiYF₆.", "The magnetic order is undecided, since the lowest states are too close to rank with confidence.", "A distortion to a lower symmetry strains the crystal by up to 0.4%, which is averaged out in the structure that is given.", "Both edges of the gap belong to the minority spin. The least direct gap within one spin lies at L."]}, "run_times": {"relaxation_and_ground_state": ["The learned potential PET-MAD, first guess at the structure, which DFT may not use (10 atoms): 10 s on 4 vCPUs (AMD EPYC).", "Our DFT code, r²SCAN single point, 9 runs: from 7 s (10 atoms, 6×6×6 k-mesh, light settings) to 3.2 min (20 atoms, 108 k-points, spin-polarised, light settings) on 4 vCPUs (Intel Xeon), summing to 5.8 min.", "Our DFT code, r²SCAN single point, 2 runs (20 atoms, spin-polarised): 33 s (108 k-points, light settings) and 58 s (294 k-points) on 16 vCPUs (Intel Xeon).", "Our DFT code, r²SCAN relaxation, 3 runs (spin-polarised): from 21 s (10 atoms, 6×6×6 k-mesh, 5 steps) to 97 s (20 atoms, 150 k-points, 4 steps) on 16 vCPUs (Intel Xeon), summing to 3.5 min.", "Our DFT code, r²SCAN single point, 5 runs (spin-polarised): from 16 s (10 atoms, 5×5×5 k-mesh, light settings) to 26 s (10 atoms, 7×7×7 k-mesh) on 4 vCPUs (Intel Xeon), summing to 99 s.", "Our DFT code, r²SCAN single point, 3 runs (20 atoms, spin-polarised): from 10 s (64 k-points, light settings) to 21 s (200 k-points) on 16 vCPUs (Intel Xeon), summing to 43 s.", "Our DFT code, r²SCAN relaxation (10 atoms, 4×4×4 k-mesh, spin-polarised, 6 steps): 21 s on 4 vCPUs (Intel Xeon).", "Our DFT code, r²SCAN single point with band energies, 2 runs (10 atoms, 7×7×7 k-mesh, spin-polarised): 11 s (bands at 63 k-points) and 17 s (bands at 27 k-points) on 16 vCPUs (Intel Xeon).", "Our DFT code, r²SCAN single point with band energies (10 atoms, 50 k-points, bands at 14 k-points, spin-polarised): 22 s on 4 vCPUs (Intel Xeon).", "Our DFT code, r²SCAN+SOC single point with band energies (10 atoms, 50 k-points, bands at 14 k-points): 86 s on 4 vCPUs (Intel Xeon).", "Our DFT code, r²SCAN+SOC single point with band energies (10 atoms, 50 k-points, with a search for the band edges over many further k-points): 21 s on 16 vCPUs (Intel Xeon).", "Together these used 2.4 vCPU-hours."]}}